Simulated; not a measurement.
{"formula": "TiVF6", "space_group": "R-3", "property": "lattice thermal conductivity", "of": {"temperature_K": 600}, "method": {"name": "the phonons' Boltzmann equation with three-phonon, four-phonon and isotope scattering but none by spins, and wave-like tunnelling between branches, on forces from r²SCAN+U", "program": "The DFT code, phono3py 4.13 and FourPhonon 1.3, with our own scripts for the force constants", "known_error": "In our test of r²SCAN near 300 K on 7 crystals with such strongly damped phonons, it was typically a factor of 1.4 from the measured value, and mostly too low. None of those was a metal or a magnet, or held hydrogen."}, "notes": ["The crystal is taken as perfectly ordered, and any mixing of its elements on one kind of site, as in a solid solution, would usually lower the conductivity, and greatly if their masses differ widely.", "The conductivity is a mean over directions, for the perfect lattice as it is at 0 K, whether or not that survives to this temperature.", "The force constants were fitted to the forces in 170 randomly displaced supercells, with Born charges found by perturbation theory with PBEsol+U, on the crystal as relaxed in that, with a U of 2.4 eV on V.", "The forces are those of the ferromagnetic state that was calculated, at 0 K. Heat that the spins carry is left out, and so is their scattering of phonons. That scattering would lower the lattice's part, above all where the spins are disordered. In our test at 300 K, MnF₂, MnO and MnTe, and NiO and Fe₂O₃ with a U, came out at 0.7 to 1.4 times their measured conductivities, but Cr₂O₃ at 3.4 times.", "The strongest bonds set the cubic forces' share, which says little of a loosely held atom.", "The carriers' medians are weighted by the heat that each mode carries, and that of the free path needn't be the product of the other two. These medians follow whichever modes still carry the heat, so more scattering can raise them.", "Branches are counted from the lowest at each wavevector.", "The phonons' mesh has 1,089 wavevectors, and a listed mode's share of the heat is that of all its equivalent wavevectors together. The modes nearest Γ also stand for the longer waves that the mesh misses, so their shares, and those of the lowest frequencies, depend on the mesh. The four-phonon rates are sampled at random, so the lifetime and share of a mode that is scattered mostly that way can be far off.", "Tunnelling between branches is in the conductivity, and is left out of the shares of the heat and of the medians.", "The heat capacity and the diffusivity too are the vibrations' alone.", "Wavevectors q are in the reciprocal axes of the conventional cell.", "The remaining notes are on the crystal's structure and ground state.", "In our tests on five chlorides and bromides, the gap in r²SCAN with a U was up to 1.5 eV too narrow. We have tested no fluoride, whose gap may be several eV too narrow.", "r²SCAN+U can choose the wrong magnetic order, or give one to a crystal that really has none."], "caution": "Some of these results are doubtful; see the notes after them.", "structure": {"cell": {"a": 5.308, "c": 13.62}, "sites": [["Ti", "3a", 0, 0, 0], ["V", "3b", 0, 0, 0.5], ["F", "18f", 0.0127, 0.421, 0.7468]], "relaxed_in": "r²SCAN+U (U = 1.4 eV on Ti and 1 eV on V)", "starting_structure": "a calculated one from the Alexandria database"}, "values": {"conductivity_W_per_m_K": 3.2, "conductivity_by_axis_W_per_m_K": {"a": 2.9, "b": 2.9, "c": 3.8}, "isotopically_pure_conductivity_W_per_m_K": 3.2, "conductivity_in_100_nm_grains_W_per_m_K": 3.0, "conductivity_by_axis_within_one_100_nm_grain_W_per_m_K": {"a": 2.7, "b": 2.7, "c": 3.5}, "frequency_below_which_heat_is_carried_in_100_nm_grains_cm-1": {"50%": 100, "90%": 343}, "percent_of_heat_by_the_lowest_three_branches_in_100_nm_grains": 56, "lattice_thermal_diffusivity_mm2_per_s": 1.1, "isochoric_heat_capacity_MJ_per_m3_K": 2.84, "heat_carriers": {"median_free_path_nm": 2.9, "median_speed_km_per_s": 3.0, "median_lifetime_ps": 1.2, "percent_of_heat_capacity_that_carries_half_the_heat": 5.6}, "frequency_below_which_heat_is_carried_cm-1": {"50%": 94, "90%": 340}, "percent_of_heat_by_frequency_cm-1": {"0 to 50": 23, "50 to 100": 30, "100 to 150": 13, "150 to 200": 5, "200 to 250": 5, "250 to 300": 7, "300 to 350": 10, "350 to 400": 6, "over 400": 1}, "percent_of_heat_by_branch": {"1": 27, "2": 21, "3": 12, "4": 3, "5": 3, "6": 1, "7 to 24": 33}, "modes_that_carry_the_most_heat": [{"branch": 2, "at": "q = (1/11, 0, 0)", "equivalent_wavevectors": 6, "frequency_cm-1": 23, "speed_km_per_s": 4.0, "lifetime_ps": 12, "percent_of_heat": 2.6}, {"branch": 1, "at": "q = (1/11, 0, 0)", "equivalent_wavevectors": 6, "frequency_cm-1": 18, "speed_km_per_s": 3.4, "lifetime_ps": 12, "percent_of_heat": 1.8}, {"branch": 2, "at": "q = (0, 1/11, 1/3)", "equivalent_wavevectors": 6, "frequency_cm-1": 31, "speed_km_per_s": 4.0, "lifetime_ps": 8.3, "percent_of_heat": 1.8}, {"branch": 1, "at": "q = (0, 1/11, 1/3)", "equivalent_wavevectors": 6, "frequency_cm-1": 27, "speed_km_per_s": 3.2, "lifetime_ps": 11, "percent_of_heat": 1.6}, {"branch": 1, "at": "q = (1/11, 0, 1/3)", "equivalent_wavevectors": 6, "frequency_cm-1": 24, "speed_km_per_s": 2.4, "lifetime_ps": 18, "percent_of_heat": 1.4}, {"branch": 3, "at": "q = (1/11, 0, 0)", "equivalent_wavevectors": 6, "frequency_cm-1": 31, "speed_km_per_s": 5.1, "lifetime_ps": 3.9, "percent_of_heat": 1.3}, {"branch": 3, "at": "q = (0, 0, 1/3)", "equivalent_wavevectors": 2, "frequency_cm-1": 38, "speed_km_per_s": 4.6, "lifetime_ps": 6.0, "percent_of_heat": 0.8}, {"branch": 2, "at": "q = (2/11, −1/11, 1/3)", "equivalent_wavevectors": 6, "frequency_cm-1": 46, "speed_km_per_s": 4.5, "lifetime_ps": 3.6, "percent_of_heat": 0.8}], "heat_capacity_weighted_anharmonic_linewidth_percent_of_frequency": 5.2, "cubic_forces_at_classical_thermal_displacements_percent_of_harmonic": 29, "four_phonon_percent_of_heat_carrying_phonons_scattering": 24, "tunnelling_percent_of_conductivity": 19}, "ground_state": {"method": "r²SCAN+U", "program": "dft", "energy_above_hull_meV_per_atom": 0, "magnetic_order": "ferromagnetic"}, "notes_on_the_results": {"notes": ["The conductivity would be 31% higher without four-phonon scattering, and 3% lower in the relaxation-time approximation.", "Our own correction for the longest sound waves, which phono3py's mesh samples poorly, gives 5% of the conductivity.", "The grains' walls are taken to scatter every phonon. The conductivity in grains includes 0.60 W/(m K) of tunnelling, which was calculated again with the walls' scattering added to the modes' widths. The values by axis within one grain include tunnelling.", "Tunnelling isn't calculated again for the mean values without four-phonon scattering and with one isotope of each element, but is held at 0.60 W/(m K).", "By the fitted force constants, the lowest optical mode at Γ is 84 cm⁻¹, with 100% of its kinetic energy on F; and the lowest mode of the waves that double the cell, at q = (0, 1/2, 1), is 75 cm⁻¹, with 49% of its kinetic energy on F, 27% on V and 24% on Ti. A mode can be low because its atoms are heavy, so these shares needn't show which atom is held most loosely.", "At 600 K its phonons are strongly damped. Heat then also shifts their frequencies, which is left out, and can change the value by a third or more.", "A separate calculation of its harmonic spectrum, by frozen waves, found no imaginary mode at its own wavevectors."]}, "run_times": {"this_property": ["Drawing of randomly displaced supercells: 2 s on 4 vCPUs (AMD EPYC).", "r²SCAN+U single point, 126 runs (spin-polarised): from 7 s (32 atoms, 12 k-points) to 1.8 min (40 atoms, 18 k-points) on 16 vCPUs, summing to 64 min.", "r²SCAN+U single point, 48 runs (spin-polarised): from 42 s to 2.4 min (both of those: 24 atoms, 18 k-points) on 4 vCPUs (Intel Xeon), summing to 54 min.", "PBEsol+U single point, 2 runs (8 atoms, spin-polarised): 19 s (98 k-points) and 35 s (400 k-points) on 4 vCPUs (Intel Xeon).", "PBEsol+U relaxation, 2 runs (8 atoms, spin-polarised): 11 s (7×7×7 k-mesh, 2 steps) and 16 s (196 k-points, 13 steps) on 16 vCPUs (Intel Xeon).", "PBEsol+U relaxation (8 atoms, 162 k-points, spin-polarised, 2 steps): 19 s on 4 vCPUs (Intel Xeon).", "PBEsol+U single point with band energies (8 atoms, 7×7×7 k-mesh, bands at 174 k-points, spin-polarised): 17 s on 16 vCPUs (Intel Xeon).", "PBEsol+U single point with band energies (8 atoms, 7×7×7 k-mesh, bands at 19 k-points, spin-polarised): 38 s on 4 vCPUs (Intel Xeon).", "PBEsol+U DFPT permittivity and Born charges with their ground state (8 atoms, 6×6×6 k-mesh, further k-points of its own for the field's response, spin-polarised): 49 s on 16 vCPUs (Intel Xeon).", "phono3py and FourPhonon, phonon Boltzmann transport with three-phonon scattering and randomly sampled four-phonon processes, after a fit of force constants to given forces (8 atoms, 1,089 three-phonon q-points): 2.5 min on 16 vCPUs (Intel Xeon).", "Together these used 22 vCPU-hours."]}}